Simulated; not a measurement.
{"formula": "ZnGeAsP", "space_group": "I2_12_12_1", "property": "phonon spectrum", "method": {"name": "harmonic phonons by finite displacements in r²SCAN", "program": "The DFT code for the forces and phonopy 4.13 for the dynamical matrices, with our own scripts for the force constants, their interpolation and the sums", "known_error": "In our tests of r²SCAN on insulators without moments, the highest optical frequency at Γ, without any longitudinal shift, was typically 1.3% from the measured one (91 crystals) and the entropy at 298 K 1.2% (62), with nine in ten within about 6 and 4%, but one soft polar mode was 30% too low. Those tests had phonopy's usual interpolation, and not this one, which hasn't been tested against measurement. It's least sure for the softest sound waves, which it can make too stiff or too soft, and so for the displacements, above all in layers, chains or molecules."}, "notes": ["The force constants are from frozen waves at 5 distinct wavevectors, on a superlattice that is at least 11 Å across.", "The LO–TO splitting is from Born charges and ε∞ found by perturbation theory with r²SCAN.", "The optical frequencies at Γ are without the shift of the longitudinal modes.", "The sums over the modes are given whether or not the crystal survives to each temperature, and leave out anharmonicity and thermal expansion.", "An instability between the calculated wavevectors could be missed, as could a weak one to a uniform strain.", "The Debye temperature is that of a Debye spectrum with the same mean frequency, and can lie far from the usual one, which rests on the sound waves.", "Wavevectors q are in the reciprocal axes of the conventional cell.", "The remaining notes are on the crystal's structure and ground state.", "The gap in r²SCAN is typically 20 to 30% too narrow, by our tests."], "structure": {"cell": {"a": 5.534, "b": 5.574, "c": 10.975}, "sites": [["Zn", "4c", 0, 0.25, 0.1166], ["Ge", "4c", 0, 0.25, 0.6223], ["As", "4a", 0.7533, 0, 0.25], ["P", "4b", 0.25, 0.992, 0]], "relaxed_in": "r²SCAN", "starting_structure": "a calculated one from the Materials Project"}, "values": {"has_imaginary_modes": false, "highest_frequency_cm-1": 373, "optical_frequencies_at_gamma_cm-1": [86, 89, 109, 113, 117, 137, 191, 197, 220, 226, 237, 243, 248, 272, 276, 319, 328, 350, 351, 359, 361], "highest_longitudinal_frequency_at_gamma_cm-1": 370, "frequencies_at_zone_boundary_cm-1": {"q = (1/2, 1/2, 0)": [64, 68, 73, 74, 77, 90, 112, 118, 169, 174, 205, 210, 236, 237, 247, 248, 276, 276, 323, 331, 350, 351, 362, 363], "q = (0, 0, 1)": [70, 72, 84, 85, 86, 90, 93, 101, 137, 157, 207, 224, 234, 239, 239, 272, 275, 284, 316, 334, 346, 355, 359, 370], "q = (1/2, 0, 1/2)": [76, 80, 87, 93, 102, 107, 123, 125, 149, 153, 189, 193, 222, 240, 242, 247, 277, 278, 318, 322, 346, 355, 369, 372], "q = (0, 1/2, 1/2)": [78, 79, 89, 93, 97, 110, 118, 129, 150, 152, 185, 191, 230, 235, 243, 251, 277, 278, 302, 342, 347, 349, 365, 373]}, "dispersion_cm-1": {"(ζ, 0, 0)": {"ζ = 0": [0, 0, 0, 86, 89, 109, 113, 117, 137, 193, 197, 220, 226, 237, 243, 248, 275, 276, 325, 328, 350, 351, 361, 370], "ζ = 1/4*": [47, 49, 70, 92, 94, 103, 112, 119, 137, 188, 188, 217, 223, 237, 239, 247, 276, 277, 321, 325, 348, 352, 366, 371], "ζ = 1/2*": [76, 79, 81, 87, 108, 113, 119, 122, 145, 167, 176, 203, 219, 239, 242, 249, 278, 278, 320, 321, 347, 353, 369, 371], "ζ = 3/4*": [77, 78, 85, 88, 98, 99, 105, 106, 144, 161, 190, 214, 227, 240, 241, 263, 276, 281, 317, 331, 345, 352, 365, 370], "ζ = 1": [70, 72, 84, 85, 86, 90, 93, 101, 137, 157, 207, 224, 234, 239, 239, 272, 275, 284, 316, 334, 346, 355, 359, 370]}, "(0, ζ, 0)": {"ζ = 0": [0, 0, 0, 87, 89, 109, 113, 118, 137, 191, 197, 220, 226, 240, 243, 248, 272, 280, 319, 328, 350, 359, 361, 364], "ζ = 1/4*": [47, 49, 71, 89, 95, 102, 113, 119, 135, 186, 191, 211, 232, 236, 240, 247, 272, 281, 309, 337, 349, 352, 364, 369], "ζ = 1/2*": [77, 80, 82, 87, 109, 110, 118, 123, 144, 172, 172, 196, 227, 239, 242, 254, 272, 283, 302, 343, 347, 349, 363, 373], "ζ = 3/4*": [75, 80, 86, 91, 93, 98, 104, 107, 145, 160, 195, 204, 229, 241, 243, 266, 273, 284, 308, 339, 344, 355, 360, 370], "ζ = 1": [70, 72, 84, 85, 86, 90, 93, 101, 137, 157, 207, 224, 234, 239, 239, 272, 275, 284, 316, 334, 346, 355, 359, 370]}, "(0, 0, ζ)": {"ζ = 0": [0, 0, 0, 86, 89, 109, 113, 117, 137, 191, 197, 220, 227, 237, 243, 253, 272, 276, 319, 335, 350, 351, 359, 368], "ζ = 1/4*": [25, 25, 39, 86, 89, 107, 110, 113, 131, 194, 202, 217, 228, 236, 237, 260, 273, 277, 318, 335, 349, 351, 359, 369], "ζ = 1/2*": [46, 47, 76, 85, 89, 101, 102, 103, 119, 201, 201, 212, 233, 235, 236, 268, 273, 280, 317, 334, 348, 353, 359, 369], "ζ = 3/4*": [63, 64, 83, 87, 92, 93, 96, 106, 114, 177, 205, 221, 235, 237, 238, 272, 274, 283, 316, 334, 346, 355, 359, 370], "ζ = 1": [70, 72, 84, 85, 86, 90, 93, 101, 137, 157, 207, 224, 234, 239, 239, 272, 275, 284, 316, 334, 346, 355, 359, 370]}}, "density_of_states": {"bin_width_cm-1": 20, "percent_of_modes": [0, 0, 1, 8, 13, 9, 4, 2, 3, 8, 3, 8, 8, 8, 1, 3, 4, 10, 7]}, "mean_frequency_cm-1": 210, "mean_frequency_by_element_cm-1": {"Zn": 154, "Ge": 195, "As": 187, "P": 304}, "debye_temperature_of_the_mean_frequency_K": 403, "widest_gap_cm-1": 18, "branch_groups": [{"branches": 18, "range_cm-1": [0, 284], "kinetic_energy_percent": {"As": 33, "Zn": 31, "Ge": 29}}, {"branches": 6, "range_cm-1": [302, 373], "kinetic_energy_percent": {"P": 79, "Ge": 13}}], "zero_point_energy_meV_per_atom": 39.0, "vibrational_free_energy_meV_per_atom": {"50 K": 39, "100 K": 36, "200 K": 20, "298 K": -6, "600 K": -127, "1000 K": -346}, "vibrational_entropy_J_per_K_mol_atoms": {"50 K": 2.9, "100 K": 9.3, "200 K": 21.0, "298 K": 29.5, "600 K": 46.0, "1000 K": 58.6}, "isochoric_heat_capacity_J_per_K_mol_atoms": {"50 K": 5.9, "100 K": 13.0, "200 K": 20.2, "298 K": 22.6, "600 K": 24.3, "1000 K": 24.7}, "isochoric_specific_heat_at_298_K_J_per_g_K": 0.37, "mean_on_site_force_constant_N_per_m": {"Zn": 113, "Ge": 201, "As": 183, "P": 183}, "rms_displacement_along_one_axis_at_298_K_Å": {"Zn": 0.098, "Ge": 0.082, "As": 0.083, "P": 0.083}, "rms_displacement_along_one_axis_at_0_K_Å": {"Zn": 0.046, "Ge": 0.04, "As": 0.04, "P": 0.048}, "rms_displacement_by_axis_at_298_K_Å": {"Zn": {"a": 0.098, "b": 0.097, "c": 0.099}, "Ge": {"a": 0.083, "b": 0.082, "c": 0.08}, "As": {"a": 0.083, "b": 0.083, "c": 0.082}, "P": {"a": 0.083, "b": 0.082, "c": 0.084}}}, "ground_state": {"method": "r²SCAN", "program": "dft", "energy_above_hull_meV_per_atom": 7, "magnetic_order": "none"}, "notes_on_the_results": {"notes": ["For the interpolation, each force constant, apart from the dipoles' part, which is summed by Ewald's method, is shared among its pair's periodic images, with weights that fall as the seventh power of their distance, and the shares are then adjusted to meet Born and Huang's conditions of rotational invariance and zero stress. That leaves the modes at the superlattice's own wavevectors as they were calculated.", "The zone's boundary is listed only where a wave doubles the cell. The softest mode there has 48% of its kinetic energy on As, 32% on Zn and 20% on Ge. Zn moves furthest.", "The dispersion's lines are in the reciprocal axes of the conventional cell, and run from Γ up to the wave that doubles the primitive cell. A point with * is interpolated, which is least sure for the lowest branches, and can make a real mode imaginary, or an imaginary one real. At ζ = 0 the longitudinal modes have their shift for that direction."]}, "run_times": {"this_property": ["r²SCAN single point, 15 runs (8 atoms, 128 k-points): 10 to 26 s each on 4 vCPUs (AMD EPYC), summing to 4.7 min.", "r²SCAN single point, 44 runs (16 atoms, 64 k-points): 9 to 20 s each on 16 vCPUs, summing to 10 min.", "r²SCAN DFPT permittivity and Born charges with their ground state (8 atoms, 128 k-points, 432-point k-mesh for the density and further k-points of its own for the field's response): 68 s on 16 vCPUs (AMD EPYC).", "phonopy, phonon spectrum and thermal properties from given force constants (8 atoms): 3 s on 4 vCPUs (AMD EPYC).", "phonopy, phonon spectrum and thermal properties from given force constants (8 atoms): 20 s on 1 vCPU (Intel Xeon).", "phonopy, phonon density of states from given force constants (8 atoms): 9 s on 1 vCPU (Intel Xeon).", "phonopy, phonon dispersion from given force constants (8 atoms): 1 s on 1 vCPU (Intel Xeon).", "Together these used 3.3 vCPU-hours."]}}